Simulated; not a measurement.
{"formula": "CuSbS2", "space_group": "Pnma", "property": "surface energy and band edges", "of": {"face": "(1 0 2)", "termination": "S, with 2 Cu at 0.10 Å beneath it as cut"}, "method": {"name": "r²SCAN+rVV10 on a slab, with HSE06 for the band edges that are marked so", "program": "dft", "known_error": "In our tests on ten faces, ionisation energies were on average 0.4 eV off in HSE06 and 0.8 in r²SCAN, and up to 1.1 and 1.7 too low (MgO), and seven faces' affinities 0.3 and 0.4 eV off on average, and up to 0.9 and 1.2; the surface energy is untested."}, "notes": ["The band edges are the crystal's own, and leave out the face's states in the gap.", "Layers, chains or molecules can stay where the learned potential left them, with forces under the limit, so the outer atoms' moves are unsure.", "The slab is bare and stoichiometric. A learned potential (PET-OMat) chose its cut and starting positions, from which r²SCAN+rVV10 relaxed it, with its middle held. A reconstruction may have been missed.", "The values leave out spin–orbit coupling.", "The remaining notes are on the crystal's structure and ground state.", "r²SCAN+rVV10 puts Cu's and Ag's filled d levels too high, so such a compound's gap is typically 0.6 to 1.1 eV too narrow, and can close."], "caution": "Some of these results are doubtful; see the notes after them.", "values": {"surface_energy_J_per_m2": 0.53, "ionisation_energy_eV": 5.01, "electron_affinity_eV": 4.03, "ionisation_energy_hse06_eV": 5.45, "electron_affinity_hse06_eV": 3.83, "gap_at_face_eV": 0.71, "empty_surface_states_below_conduction_bottom_eV": 0.27, "tensile_surface_stress_averaged_over_directions_N_per_m": -0.3, "outer_atoms_move_out_from_slab_middle_A": {"S": 0.05}}, "measured": ["The measured ionisation energy is 4.98 eV, by x-ray photoemission, on a polycrystalline film (Whittles et al., 2017).", "The measured electron affinity is 3.43 eV, as ionisation energy less the indirect gap at 300 K, by photoemission and optical absorption, on a polycrystalline film (Whittles et al., 2017).", "A measured value depends on the face, and on how clean and flat the surface was.", "Measured on CuSbS2 (Pnma): electron affinity 3.43 eV (XPS).", "Measured on CuSbS2 (Pnma): ionisation energy 4.98 eV (XPS).", "Measured on CuSbS2 (Pnma): ionisation energy 4.98 eV (surface cleaned in vacuo, no thermal treatment, Sb- and S-rich surface, XPS)."], "structure": {"cell": {"a": 6.045, "b": 3.772, "c": 14.41}, "sites": [["Cu", "4c", 0.2458, 0.25, 0.1736], ["Sb", "4c", 0.2738, 0.25, 0.9364], ["S", "4c", 0.1216, 0.25, 0.3224], ["S", "4c", 0.378, 0.25, 0.5986]], "relaxed_in": "r²SCAN+rVV10", "starting_structure": "a measured one from the Crystallography Open Database", "slab": {"atoms": 80, "thickness_A": 23.2, "surface_cell": {"a": 3.77, "b": 18.81, "gamma": 90.0}}}, "ground_state": {"method": "r²SCAN+rVV10", "program": "dft", "energy_above_hull_meV_per_atom": 2, "magnetic_order": "none"}, "notes_on_the_results": {"notes": ["Relaxing moves Cu atoms by up to 1.1 Å, so the values are of a face that has rearranged, and may no longer end as it was cut.", "The cut breaks 8.5 Cu–S (2.27 to 2.30 Å) bonds per nm², besides 5.6 Sb–S (3.14 Å) contacts, for the two new faces together.", "The remaining notes are on the crystal's structure and ground state.", "Learned potentials relaxed some other structures of this formula and put them higher, and DFT didn't calculate them, so one may still be lower."]}, "run_times": {"this_property": ["The learned potential PET-OMat, first guess at the structure, which DFT may not use (16 atoms): 15 s on 4 vCPUs (AMD EPYC).", "The learned potential PET-OMat, screening and relaxations of candidate slabs, 3 runs (at most 128 atoms): from 50 s (1 face) to 4.7 min (14 faces) on 16 vCPUs, summing to 7.7 min.", "r²SCAN+rVV10 relaxation in a fixed cell, 8 runs (cell with vacuum): from 11 s (16 atoms, 15 k-points, 6 steps) to 2.1 min (80 atoms, 12 k-points, 6 steps) on 16 vCPUs (AMD EPYC), summing to 6.7 min.", "r²SCAN+rVV10 single point, 7 runs (16 atoms): from 13 s (15 k-points, cell with vacuum) to 29 s (24 k-points, cell with vacuum) on 4 vCPUs (AMD EPYC), summing to 2.3 min.", "r²SCAN+rVV10 single point, 10 runs: from 10 s (16 atoms, 40 k-points, cell with vacuum) to 88 s (80 atoms, 16 k-points, cell with vacuum) on 16 vCPUs (AMD EPYC), summing to 6.3 min.", "r²SCAN+rVV10 single point with band energies, 4 runs (cell with vacuum): from 49 s (32 atoms, 40 k-points, bands at 26 k-points) to 2.1 min (80 atoms, 16 k-points, bands at 15 k-points) on 16 vCPUs (AMD EPYC), summing to 6.2 min.", "r²SCAN+rVV10 single point with band energies, 2 runs (16 atoms, bands at 1 k-point): 12 s (24 k-points) and 18 s (64 k-points) on 4 vCPUs (AMD EPYC).", "HSE06 single point with band energies (16 atoms, 64 k-points, bands at 4 k-points): 49 s on 16 vCPUs (AMD EPYC).", "HSE06 single point, 4 runs (cell with vacuum): from 92 s (16 atoms, 8 k-points) to 29 min (48 atoms, 6 k-points) on 16 vCPUs (AMD EPYC), summing to 48 min.", "Together these used 20 vCPU-hours.", "These runs were for 4 cuts of its faces together."]}}